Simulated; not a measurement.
{"formula": "Ru2CrSn", "space_group": "Fm-3m", "property": "vacancy", "of": {"defect": "Ru vacancy", "charge": 0}, "method": {"name": "r²SCAN supercell, relaxed in a fixed cell", "program": "dft", "known_error": "In 25 pure metals the vacancy's energy was 0.3 eV from the measured one on average and up to 1.1 eV off; no alloy or metallic compound was checked, and of magnetic compounds only two oxides, whose O vacancies were 0.3 and 0.9 eV too high."}, "notes": ["It is in an antiferromagnetic supercell of 80 atoms that repeats every 11.6 Å.", "In the compound the chemical potential of Ru is at most its element's, and wherever it is lower, the vacancy costs less by as much.", "The values leave out spin–orbit coupling.", "The remaining notes are on the crystal's structure and ground state.", "r²SCAN can give a metal moments that are too large, or that the real one lacks, and can choose the wrong order."], "caution": "Some of these results are doubtful; see the notes after them.", "values": {"formation_energy_with_its_atom_put_in_its_element_eV": 1.34, "the_same_with_no_atom_moved_eV": 1.89, "element_as": "hcp Ru (space group P6_3/mmc)", "change_of_net_moment_muB": 0.0}, "structure": {"cell": {"a": 6.189}, "sites": [["Ru", "8c", 0.25, 0.25, 0.25], ["Cr", "4a", 0, 0, 0], ["Sn", "4b", 0.5, 0.5, 0.5]], "relaxed_in": "r²SCAN", "starting_structure": "a calculated one from the Materials Cloud three-dimensional crystals database, as copied in the data set Massive Atomic Diversity"}, "ground_state": {"method": "r²SCAN", "program": "dft", "energy_above_hull_meV_per_atom": 0, "magnetic_order": "antiferromagnetic"}, "notes_on_the_results": {"notes": ["Relaxing moves the nearest atoms: 4 Cr by 0.02 Å inwards; 4 Sn by 0.18 Å inwards; 6 Ru by 0.06 Å outwards on average.", "The defect shifts the Fermi level of so small a cell, so the energy can lie 0.5 eV above a lone defect's.", "A learned potential (PET-OMat) gave DFT its first guess, and found no other low minimum by pushing the atoms around this vacancy.", "The remaining notes are on the crystal's structure and ground state.", "Spin–orbit coupling takes the ground state's density of states at the Fermi level from 0.04 to 0.43 per eV per atom."]}, "run_times": {"this_property": ["The learned potential PET-OMat, relaxations of a supercell with a vacancy (79 atoms, 1 defect position): 35 s on 16 vCPUs (AMD EPYC).", "r²SCAN relaxation in a fixed cell, 2 runs (3×3×3 k-mesh, spin-polarised): 6.3 min (80 atoms, 4 steps) and 8.2 min (79 atoms, 6 steps) on 16 vCPUs (AMD EPYC).", "r²SCAN single point, 2 runs (spin-polarised): 37 s (16 atoms, 625 k-points) and 4.8 min (79 atoms, 3×3×3 k-mesh) on 16 vCPUs (AMD EPYC).", "r²SCAN single point (16 atoms, 135 k-points, spin-polarised): 35 s on 4 vCPUs (AMD EPYC).", "r²SCAN single point (79 atoms, 5×5×5 k-mesh, spin-polarised): 10 min on 32 vCPUs (Intel Xeon).", "Together these used 11 vCPU-hours.", "Its runs, timed or not, include those on the perfect crystal, but not any shared ones behind its element's energy."]}}